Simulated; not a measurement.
{"subject": "A step of wet etching: the Si–N bond of SiF₃–N(SiH₃)₂, attacked in water by F⁻, with 6 further water molecules", "context": "The cluster is a free molecule that stands for one site of silicon nitride, with no lattice to hold it. The etchant is met in ammonium fluoride and buffered HF. Clusters and etchants are crossed systematically, so this needn't be a workable etch, and one step's rate isn't a film's etch rate.", "cluster_smiles": "F[Si:1](F)(F)[N:2]([SiH3])[SiH3]", "etchant_smiles": "[F-:3]", "numbered_atoms": "1 is the centre, 2 leaves it, and 3 or an atom like it attacks. Protons on N, O, S and halogens are free to move, so the names are of the starting forms.", "total_charge": -1, "method": {"search": "A learned potential (OrbMol-v2), with a correction for the solvent that we fitted to DFT, searched at random for the complexes, intermediates and saddles, with protons passing directly or by way of the other molecules. It kept only paths on which the named etchant breaks the named bond, though a water may bind the centre too, and which leave the cluster's other bonds whole. So an attack by another of the molecules, on another bond or on a capping group may be faster. Most of that search ran on a quicker network that we taught to copy the potential, which then refined the lowest. All structures are closed shells, so no path by way of radicals, or of the solid's own electrons and holes, was searched.", "structures_and_vibrations": "B3LYP-D4 in PySCF, in a C-PCM continuum of water with SMD's radii (but at least 2 Å for metals), then converged the lowest candidates, followed each saddle downhill to both its ends by relaxations in short steps, and gave the vibrations, by differences of its forces. Its basis is def2-SVP on H to F, and def2-TZVP on heavier atoms without the main groups' f functions, with diffuse functions on N, chalcogens and halogens. Every structure, vibration and energy here is from DFT or beyond. ", "energies": "Final energies are single points by PySCF, in the def2-TZVPD basis with density fitting, in SMD's continuum of water at 25 °C, with SMD18's radii for Br and I and at least 2 Å for each metal. Elements past Kr have def2's scalar-relativistic core potentials, and there is no other relativity, no spin–orbit coupling and no counterpoise correction. The second continuum is C-PCM, with 1.2 times the van der Waals radii (1.32 Å for H, and at least 2.4 Å for metals) and no surface tensions. The values in a vacuum are on the same structures. There most ions with two or more negative charges don't bind their last electrons, which only the basis holds in. CCSD(T) is a composite estimate of its basis limit in a vacuum, with ωB97M-V's solvation energy added: Hartree–Fock in quadruple zeta, MP2's correlation extrapolated from triple and quadruple zeta (both by PySCF), and Psi4's DLPNO-CCSD(T) less its local MP2 in triple zeta, with its normal cut-offs, but for a tight one on pairs and looser ones on triples. The bases are jun-cc-pV(n+d)Z for H, B to F and Al to Cl, cc-pwCVnZ for the d block, and aug-cc-pwCVnZ less its highest diffuse shell for the heavier p block, with core potentials from Cu on. The d block's outer cores and the heavier p block's d shells are correlated, and other cores are frozen. On 14 small reactions of ours, the local approximation was 0.014 eV (0.6% of their mean size) from canonical CCSD(T) on average, and at most 0.04 eV (3%), and bound every complex a little too weakly.", "charges_and_bond_orders": "Charges, Wiberg's bond orders (both in intrinsic atomic orbitals) and frontier levels are ωB97M-V's in SMD. Atoms are numbered by their lines in that point's own structure, and angles are in degrees.", "free_energies": "A free energy adds to each method's energy the zero-point and thermal terms of a rigid rotor and harmonic oscillator, with Grimme's free-rotor entropy for soft modes, at 1 mol/L. Each state is the lowest arrangement that was found for it, with no symmetry number or entropy of conformers, so values are for one bond. Changes of conformer and of hydrogen bonds, the moves of protons away from an intermediate's centre or within the reactants' and products' complexes, and a metal's uptake of water are all taken to be fast.", "barriers_and_rates": "The barrier is the largest rise in free energy along the path, from the separate reactants, their complex, or any intermediate that is reached before that rise's top. B3LYP-D4, with estimated thermal terms, judges which minima off the path are so reached. But where such a minimum seemed deep enough to raise the barrier, and its way in lay within about 30 kJ/mol of that top, ωB97M-V at 25 °C settles it for all methods. Every method's barrier is along the path that is lowest by ωB97M-V, which needn't be its own lowest. Rates are Eyring's, with no tunnelling or recrossing. The continuum is that of pure water at 25 °C at every temperature, which is a rough stand-in for a hot or concentrated bath, and its own entropy is counted in the energy. Bringing molecules together costs a gas's entropy here, so a barrier from the separate reactants probably grows too fast with temperature, by roughly 15 kJ/mol in 100 K, and these rates give no reliable activation energy."}, "known_errors": "These calculations missed their check against measurements, in every method. On 31 measured rates of molecules in water, ωB97M-V's barriers are 13 kJ/mol (17%) off on average, which is over a hundredfold in rate. It orders 49 of 53 clearly different pairs of molecules' rates rightly, but its differences are about as far off as the measured ones are large. Against 19 etch rates of Si, Ge and their compounds, each taken as one site's barrier, it's 27 kJ/mol (30%) off, and orders only 16 of 21 clear pairs rightly, so it doesn't predict selectivities. Its 22 activation energies are 30 kJ/mol (51%) too low on average. No molecule tested an oxidation, fluoride's attack on Si, or any bond of Si or Ge but Si–O, and nothing tested HfO₂, ZrO₂, a low-k film or any III–V compound but AlN. For Si–N bonds, ωB97M-V's barriers are 38 kJ/mol (40%) too low on average against six etch rates of silicon nitride, and they wrongly make it faster than silica in dilute HF. In our own tests, three new searches in place of the one, with an earlier and less thorough way of following them up, moved 102 barriers by 4 kJ/mol (6%) on average, 13 of them by over 10, and by at most 26. Converging and vibrating the structures again in a triple-zeta basis on every atom moved 21 smaller cases' barriers by 1.2 kJ/mol (1.4%) on average, and by at most 4. The forces leave out the grid's response. Adding it, on a finer grid, moved 34 structures' free energies by 0.3 kJ/mol on average (0.4% of a typical barrier), and by at most 3.", "separate_reactants": {"about": "The zero of every level is the cluster alone at 1 mol/L, and the etchant together with its waters at 1 mol/L, each in the continuum. The etchant's waters are arranged as in a further search, for forms with fewer hydrogen bonds, whose softer vibrations lower the free energy. ", "cluster": {"centre": "Si2", "centre's_charge": 2.08, "centre's_neighbours": [{"atoms": "Si2–N5", "group": "N(Si)(Si), which leaves", "length_ang": 1.675, "bond_order": 0.83, "charge": -1.36, "hydrogen_bonds_accepted": 0}, {"atoms": "Si2–F1", "group": "F", "length_ang": 1.591, "bond_order": 0.66, "charge": -0.56, "hydrogen_bonds_accepted": 0, "angle_from_the_leaving_atom": 114}, {"atoms": "Si2–F3", "group": "F", "length_ang": 1.592, "bond_order": 0.65, "charge": -0.56, "hydrogen_bonds_accepted": 0, "angle_from_the_leaving_atom": 110}, {"atoms": "Si2–F4", "group": "F", "length_ang": 1.592, "bond_order": 0.66, "charge": -0.56, "hydrogen_bonds_accepted": 0, "angle_from_the_leaving_atom": 114}], "highest_filled_eV": -10.519, "lowest_empty_eV": 0.73}, "etchant_with_its_waters": {"molecules": "F⁻ + 6 H₂O", "highest_filled_eV": -11.14, "imaginary_modes_counted_as_real_per_cm": ["4i"]}}, "mechanism": "associative: the centre takes a new group, and the bond breaks afterwards", "lowest_path_found": [{"point": "the reactants' complex", "molecules": "Si₃H₆NF₃ + F⁻ + 6 H₂O", "free_energy_at_25_C_kJ_per_mol": {"ωB97M-V": 29.9, "PBE0-D3(BJ)": 37.5, "r²SCAN-D4": 28.0, "LC-ωPBE-D3(BJ)": 37.0, "ωB97M-V in C-PCM": 33.1}, "energy_without_thermal_terms_by_ωB97M-V_kJ_per_mol": -43.1, "centre": "Si2", "centre's_charge": 2.04, "centre's_neighbours": [{"atoms": "Si2–N5", "group": "N(Si)(Si), which leaves", "length_ang": 1.681, "bond_order": 0.83, "charge": -1.35, "hydrogen_bonds_accepted": 0}, {"atoms": "Si2–F1", "group": "F", "length_ang": 1.589, "bond_order": 0.66, "charge": -0.56, "hydrogen_bonds_accepted": 0, "angle_from_the_leaving_atom": 116}, {"atoms": "Si2–F3", "group": "F", "length_ang": 1.594, "bond_order": 0.65, "charge": -0.56, "hydrogen_bonds_accepted": 0, "angle_from_the_leaving_atom": 118}, {"atoms": "Si2–F4", "group": "F", "length_ang": 1.609, "bond_order": 0.62, "charge": -0.58, "hydrogen_bonds_accepted": 0, "angle_from_the_leaving_atom": 107}]}, {"point": "held point 1", "what": "No lower saddle was found for this part, in which Si2–F8 forms. In its place this is the structure relaxed with Si2–F8 held apart, from which DFT falls to the bonded side when it's let go.", "force_left_on_that_bond_eV_per_ang": 0.11, "free_energy_at_25_C_kJ_per_mol": {"ωB97M-V": 36.7, "PBE0-D3(BJ)": 39.2, "r²SCAN-D4": 32.7, "LC-ωPBE-D3(BJ)": 41.1, "ωB97M-V in C-PCM": 37.7}, "energy_without_thermal_terms_by_ωB97M-V_kJ_per_mol": -35.0, "centre": "Si2", "centre's_charge": 2.06, "centre's_neighbours": [{"atoms": "Si2–N5", "group": "N(Si)(Si), which leaves", "length_ang": 1.676, "bond_order": 0.83, "charge": -1.35, "hydrogen_bonds_accepted": 0}, {"atoms": "Si2–F1", "group": "F", "length_ang": 1.588, "bond_order": 0.66, "charge": -0.56, "hydrogen_bonds_accepted": 0, "angle_from_the_leaving_atom": 114}, {"atoms": "Si2–F3", "group": "F", "length_ang": 1.598, "bond_order": 0.64, "charge": -0.57, "hydrogen_bonds_accepted": 0, "angle_from_the_leaving_atom": 111}, {"atoms": "Si2–F4", "group": "F", "length_ang": 1.592, "bond_order": 0.65, "charge": -0.56, "hydrogen_bonds_accepted": 0, "angle_from_the_leaving_atom": 116}, {"atoms": "Si2–F8", "group": "F", "length_ang": 3.276, "bond_order": 0, "charge": -0.65, "hydrogen_bonds_accepted": 4, "angle_from_the_leaving_atom": 75}]}, {"point": "intermediate 1", "what": "an adduct", "molecules": "Si₃H₆NF₄⁻ + 6 H₂O", "free_energy_at_25_C_kJ_per_mol": {"ωB97M-V": -19.2, "PBE0-D3(BJ)": -15.3, "r²SCAN-D4": -21.3, "LC-ωPBE-D3(BJ)": -8.7, "ωB97M-V in C-PCM": -26.0}, "energy_without_thermal_terms_by_ωB97M-V_kJ_per_mol": -108.6, "centre": "Si2", "centre's_charge": 1.98, "centre's_neighbours": [{"atoms": "Si2–N5", "group": "N(Si)(Si), which leaves", "length_ang": 1.73, "bond_order": 0.75, "charge": -1.33, "hydrogen_bonds_accepted": 0}, {"atoms": "Si2–F1", "group": "F", "length_ang": 1.693, "bond_order": 0.51, "charge": -0.62, "hydrogen_bonds_accepted": 0, "angle_from_the_leaving_atom": 93}, {"atoms": "Si2–F3", "group": "F", "length_ang": 1.647, "bond_order": 0.58, "charge": -0.58, "hydrogen_bonds_accepted": 1, "angle_from_the_leaving_atom": 122}, {"atoms": "Si2–F4", "group": "F", "length_ang": 1.712, "bond_order": 0.49, "charge": -0.6, "hydrogen_bonds_accepted": 1, "angle_from_the_leaving_atom": 92}, {"atoms": "Si2–F8", "group": "F", "length_ang": 1.654, "bond_order": 0.57, "charge": -0.57, "hydrogen_bonds_accepted": 2, "angle_from_the_leaving_atom": 122}]}, {"point": "saddle 1", "what": "Between the two ends of its descents, Si2–O13 forms.", "unstable_mode_per_cm": "72i", "that_mode_mostly_changes": ["Si2–O13"], "free_energy_at_25_C_kJ_per_mol": {"ωB97M-V": 3.9, "PBE0-D3(BJ)": 12.3, "r²SCAN-D4": 2.6, "LC-ωPBE-D3(BJ)": 16.0, "ωB97M-V in C-PCM": -5.6}, "energy_without_thermal_terms_by_ωB97M-V_kJ_per_mol": -90.1, "centre": "Si2", "centre's_charge": 1.97, "centre's_neighbours": [{"atoms": "Si2–N5", "group": "N(Si)(Si), which leaves", "length_ang": 1.762, "bond_order": 0.7, "charge": -1.33, "hydrogen_bonds_accepted": 0}, {"atoms": "Si2–F1", "group": "F", "length_ang": 1.672, "bond_order": 0.56, "charge": -0.59, "hydrogen_bonds_accepted": 1, "angle_from_the_leaving_atom": 151}, {"atoms": "Si2–F3", "group": "F", "length_ang": 1.708, "bond_order": 0.49, "charge": -0.59, "hydrogen_bonds_accepted": 1, "angle_from_the_leaving_atom": 90}, {"atoms": "Si2–F4", "group": "F", "length_ang": 1.641, "bond_order": 0.58, "charge": -0.61, "hydrogen_bonds_accepted": 0, "angle_from_the_leaving_atom": 108}, {"atoms": "Si2–F8", "group": "F", "length_ang": 1.689, "bond_order": 0.51, "charge": -0.62, "hydrogen_bonds_accepted": 0, "angle_from_the_leaving_atom": 91}, {"atoms": "Si2–O13", "group": "OH₂", "length_ang": 2.742, "bond_order": 0.09, "charge": -0.74, "hydrogen_bonds_accepted": 1, "angle_from_the_leaving_atom": 79}]}, {"point": "intermediate 2", "what": "an adduct", "molecules": "Si₃H₈NOF₄⁻ + 5 H₂O", "free_energy_at_25_C_kJ_per_mol": {"ωB97M-V": -12.7, "PBE0-D3(BJ)": -2.1, "r²SCAN-D4": -14.1, "LC-ωPBE-D3(BJ)": -4.4, "ωB97M-V in C-PCM": -20.2}, "energy_without_thermal_terms_by_ωB97M-V_kJ_per_mol": -108.6, "centre": "Si2", "centre's_charge": 1.93, "centre's_neighbours": [{"atoms": "Si2–N5", "group": "N(Si)(Si), which leaves", "length_ang": 1.814, "bond_order": 0.6, "charge": -1.33, "hydrogen_bonds_accepted": 0}, {"atoms": "Si2–F1", "group": "F", "length_ang": 1.692, "bond_order": 0.52, "charge": -0.64, "hydrogen_bonds_accepted": 0, "angle_from_the_leaving_atom": 96}, {"atoms": "Si2–F3", "group": "F", "length_ang": 1.727, "bond_order": 0.47, "charge": -0.6, "hydrogen_bonds_accepted": 1, "angle_from_the_leaving_atom": 91}, {"atoms": "Si2–F4", "group": "F", "length_ang": 1.7, "bond_order": 0.49, "charge": -0.63, "hydrogen_bonds_accepted": 0, "angle_from_the_leaving_atom": 92}, {"atoms": "Si2–F8", "group": "F", "length_ang": 1.724, "bond_order": 0.49, "charge": -0.61, "hydrogen_bonds_accepted": 1, "angle_from_the_leaving_atom": 174}, {"atoms": "Si2–O10", "group": "OH₂", "length_ang": 1.911, "bond_order": 0.39, "charge": -0.71, "hydrogen_bonds_accepted": 0, "angle_from_the_leaving_atom": 90}]}, {"point": "saddle 2", "what": "Between the two ends of its descents, H24 moves from O10 to O11 and H25 moves from O11 to N5.", "unstable_mode_per_cm": "967i", "that_mode_mostly_changes": ["O11–H25", "N5–H25"], "free_energy_at_25_C_kJ_per_mol": {"ωB97M-V": 29.9, "PBE0-D3(BJ)": 26.4, "r²SCAN-D4": 13.3, "LC-ωPBE-D3(BJ)": 28.8, "ωB97M-V in C-PCM": 18.6}, "energy_without_thermal_terms_by_ωB97M-V_kJ_per_mol": -54.3, "centre": "Si2", "centre's_charge": 1.94, "centre's_neighbours": [{"atoms": "Si2–N5", "group": "NH(Si)(Si), which leaves", "length_ang": 1.946, "bond_order": 0.48, "charge": -1.2, "hydrogen_bonds_accepted": 0}, {"atoms": "Si2–F1", "group": "F", "length_ang": 1.684, "bond_order": 0.52, "charge": -0.64, "hydrogen_bonds_accepted": 0, "angle_from_the_leaving_atom": 91}, {"atoms": "Si2–F3", "group": "F", "length_ang": 1.691, "bond_order": 0.5, "charge": -0.62, "hydrogen_bonds_accepted": 0, "angle_from_the_leaving_atom": 89}, {"atoms": "Si2–F4", "group": "F", "length_ang": 1.718, "bond_order": 0.47, "charge": -0.6, "hydrogen_bonds_accepted": 1, "angle_from_the_leaving_atom": 88}, {"atoms": "Si2–F8", "group": "F", "length_ang": 1.684, "bond_order": 0.53, "charge": -0.64, "hydrogen_bonds_accepted": 0, "angle_from_the_leaving_atom": 177}, {"atoms": "Si2–O10", "group": "OH₂", "length_ang": 1.846, "bond_order": 0.45, "charge": -0.74, "hydrogen_bonds_accepted": 0, "angle_from_the_leaving_atom": 90}], "other_changing_bonds": [{"atoms": "N5–H25", "length_ang": 1.232, "bond_order": 0.49}, {"atoms": "O10–H24", "length_ang": 1.032, "bond_order": 0.63}, {"atoms": "O11–H24", "length_ang": 1.504, "bond_order": 0.2}, {"atoms": "O11–H25", "length_ang": 1.297, "bond_order": 0.35}]}, {"point": "intermediate 3", "what": "an adduct", "molecules": "Si₃H₈NOF₄⁻ + 5 H₂O", "free_energy_at_25_C_kJ_per_mol": {"ωB97M-V": -22.8, "PBE0-D3(BJ)": -13.6, "r²SCAN-D4": -22.4, "LC-ωPBE-D3(BJ)": -17.8, "ωB97M-V in C-PCM": -31.4}, "energy_without_thermal_terms_by_ωB97M-V_kJ_per_mol": -117.2, "centre": "Si2", "centre's_charge": 1.95, "centre's_neighbours": [{"atoms": "Si2–N5", "group": "NH(Si)(Si), which leaves", "length_ang": 2.046, "bond_order": 0.38, "charge": -1.1, "hydrogen_bonds_accepted": 0}, {"atoms": "Si2–F1", "group": "F", "length_ang": 1.707, "bond_order": 0.5, "charge": -0.63, "hydrogen_bonds_accepted": 0, "angle_from_the_leaving_atom": 85}, {"atoms": "Si2–F3", "group": "F", "length_ang": 1.687, "bond_order": 0.53, "charge": -0.64, "hydrogen_bonds_accepted": 0, "angle_from_the_leaving_atom": 176}, {"atoms": "Si2–F4", "group": "F", "length_ang": 1.705, "bond_order": 0.49, "charge": -0.63, "hydrogen_bonds_accepted": 0, "angle_from_the_leaving_atom": 88}, {"atoms": "Si2–F8", "group": "F", "length_ang": 1.703, "bond_order": 0.49, "charge": -0.62, "hydrogen_bonds_accepted": 1, "angle_from_the_leaving_atom": 87}, {"atoms": "Si2–O10", "group": "OH", "length_ang": 1.736, "bond_order": 0.58, "charge": -0.89, "hydrogen_bonds_accepted": 1, "angle_from_the_leaving_atom": 90}]}, {"point": "saddle 3", "what": "Between the two ends of its descents, Si2–N5 breaks.", "unstable_mode_per_cm": "72i", "that_mode_mostly_changes": ["Si2–N5"], "free_energy_at_25_C_kJ_per_mol": {"ωB97M-V": -19.7, "PBE0-D3(BJ)": -9.8, "r²SCAN-D4": -21.7, "LC-ωPBE-D3(BJ)": -9.3, "ωB97M-V in C-PCM": -27.8}, "energy_without_thermal_terms_by_ωB97M-V_kJ_per_mol": -108.0, "centre": "Si2", "centre's_charge": 2.0, "centre's_neighbours": [{"atoms": "Si2–N5", "group": "NH(Si)(Si), which leaves", "length_ang": 2.706, "bond_order": 0.11, "charge": -1.16, "hydrogen_bonds_accepted": 0}, {"atoms": "Si2–F1", "group": "F", "length_ang": 1.674, "bond_order": 0.53, "charge": -0.62, "hydrogen_bonds_accepted": 0, "angle_from_the_leaving_atom": 83}, {"atoms": "Si2–F3", "group": "F", "length_ang": 1.648, "bond_order": 0.57, "charge": -0.62, "hydrogen_bonds_accepted": 0, "angle_from_the_leaving_atom": 174}, {"atoms": "Si2–F4", "group": "F", "length_ang": 1.671, "bond_order": 0.55, "charge": -0.61, "hydrogen_bonds_accepted": 0, "angle_from_the_leaving_atom": 77}, {"atoms": "Si2–F8", "group": "F", "length_ang": 1.7, "bond_order": 0.51, "charge": -0.61, "hydrogen_bonds_accepted": 1, "angle_from_the_leaving_atom": 84}, {"atoms": "Si2–O10", "group": "OH", "length_ang": 1.687, "bond_order": 0.66, "charge": -0.89, "hydrogen_bonds_accepted": 1, "angle_from_the_leaving_atom": 83}]}, {"point": "the products' complex", "molecules": "SiHOF₄⁻ + Si₂H₇N + 5 H₂O", "free_energy_at_25_C_kJ_per_mol": {"ωB97M-V": -43.7, "PBE0-D3(BJ)": -40.9, "r²SCAN-D4": -50.5, "LC-ωPBE-D3(BJ)": -35.2, "ωB97M-V in C-PCM": -54.9}, "energy_without_thermal_terms_by_ωB97M-V_kJ_per_mol": -129.6, "centre": "Si2", "centre's_charge": 2.03, "centre's_neighbours": [{"atoms": "Si2–N5", "group": "NH(Si)(Si), which leaves", "length_ang": 3.957, "bond_order": 0, "charge": -1.18, "hydrogen_bonds_accepted": 1}, {"atoms": "Si2–F1", "group": "F", "length_ang": 1.695, "bond_order": 0.52, "charge": -0.65, "hydrogen_bonds_accepted": 0}, {"atoms": "Si2–F3", "group": "F", "length_ang": 1.699, "bond_order": 0.51, "charge": -0.63, "hydrogen_bonds_accepted": 1}, {"atoms": "Si2–F4", "group": "F", "length_ang": 1.648, "bond_order": 0.57, "charge": -0.59, "hydrogen_bonds_accepted": 0}, {"atoms": "Si2–F8", "group": "F", "length_ang": 1.637, "bond_order": 0.6, "charge": -0.6, "hydrogen_bonds_accepted": 0}, {"atoms": "Si2–O10", "group": "OH", "length_ang": 1.652, "bond_order": 0.72, "charge": -0.9, "hydrogen_bonds_accepted": 1}]}], "barrier": {"at_25_C_kJ_per_mol": {"ωB97M-V": 49.0, "PBE0-D3(BJ)": 41.7, "r²SCAN-D4": 34.6, "LC-ωPBE-D3(BJ)": 41.1, "ωB97M-V in C-PCM": 44.6}, "range_over_the_methods_kJ_per_mol": 14.4, "that_range_as_percent_of_ωB97M-V's_barrier": 29, "by_ωB97M-V_it_runs": "from intermediate 1 to saddle 2", "its_parts_by_ωB97M-V_kJ_per_mol": {"energy_in_a_vacuum": 97.1, "the_continuum": -42.8, "zero_point_energy": -13.1, "thermal_enthalpy": -5.3, "minus_T_times_entropy": 13.1}, "the_same_rise_by_the_structures'_B3LYP-D4_kJ_per_mol": 45.5}, "rates": [{"celsius": 25, "barrier_by_ωB97M-V_kJ_per_mol": 49.0, "log10_of_the_rate_per_second_with_1_mol_per_L_of_etchant": {"ωB97M-V": 4.2, "PBE0-D3(BJ)": 5.5, "r²SCAN-D4": 6.7, "LC-ωPBE-D3(BJ)": 5.6, "ωB97M-V in C-PCM": 5.0}}, {"celsius": 80, "barrier_by_ωB97M-V_kJ_per_mol": 51.0, "log10_of_the_rate_per_second_with_1_mol_per_L_of_etchant": {"ωB97M-V": 5.3, "PBE0-D3(BJ)": 5.3, "r²SCAN-D4": 6.3, "LC-ωPBE-D3(BJ)": 5.0, "ωB97M-V in C-PCM": 5.5}}], "another_path": {"mechanism": "associative: the centre takes a new group, and the bond breaks afterwards", "points": ["the reactants' complex", "held point 1", "intermediate 1", "saddle 1", "intermediate 2", {"point": "saddle 4", "what": "Between the two ends of its descents, H25 moves from O11 to N5.", "unstable_mode_per_cm": "807i", "that_mode_mostly_changes": ["O11–H25", "N5–H25"], "free_energy_at_25_C_kJ_per_mol": {"ωB97M-V": 33.8, "PBE0-D3(BJ)": 31.7, "r²SCAN-D4": 15.3, "LC-ωPBE-D3(BJ)": 33.1, "ωB97M-V in C-PCM": 25.2}, "energy_without_thermal_terms_by_ωB97M-V_kJ_per_mol": -54.9, "note": "By ωB97M-V, with the thermal terms, it lies under a neighbouring minimum, and so is no barrier from that side.", "centre": "Si2", "centre's_charge": 1.95, "centre's_neighbours": [{"atoms": "Si2–N5", "group": "NH(Si)(Si), which leaves", "length_ang": 1.941, "bond_order": 0.48, "charge": -1.18, "hydrogen_bonds_accepted": 0}, {"atoms": "Si2–F1", "group": "F", "length_ang": 1.695, "bond_order": 0.49, "charge": -0.62, "hydrogen_bonds_accepted": 0, "angle_from_the_leaving_atom": 89}, {"atoms": "Si2–F3", "group": "F", "length_ang": 1.692, "bond_order": 0.53, "charge": -0.64, "hydrogen_bonds_accepted": 0, "angle_from_the_leaving_atom": 179}, {"atoms": "Si2–F4", "group": "F", "length_ang": 1.695, "bond_order": 0.51, "charge": -0.63, "hydrogen_bonds_accepted": 0, "angle_from_the_leaving_atom": 89}, {"atoms": "Si2–F8", "group": "F", "length_ang": 1.694, "bond_order": 0.5, "charge": -0.62, "hydrogen_bonds_accepted": 1, "angle_from_the_leaving_atom": 90}, {"atoms": "Si2–O10", "group": "OH₂", "length_ang": 1.826, "bond_order": 0.45, "charge": -0.72, "hydrogen_bonds_accepted": 0, "angle_from_the_leaving_atom": 91}], "other_changing_bonds": [{"atoms": "N5–H25", "length_ang": 1.214, "bond_order": 0.51}, {"atoms": "O11–H25", "length_ang": 1.332, "bond_order": 0.33}]}, {"point": "intermediate 4", "what": "an adduct", "molecules": "Si₃H₉NOF₄ + OH⁻ + 4 H₂O", "free_energy_at_25_C_kJ_per_mol": {"ωB97M-V": 34.0, "PBE0-D3(BJ)": 33.5, "r²SCAN-D4": 19.3, "LC-ωPBE-D3(BJ)": 34.8, "ωB97M-V in C-PCM": 21.7}, "energy_without_thermal_terms_by_ωB97M-V_kJ_per_mol": -59.6, "centre": "Si2", "centre's_charge": 1.97, "centre's_neighbours": [{"atoms": "Si2–N5", "group": "NH(Si)(Si), which leaves", "length_ang": 2.004, "bond_order": 0.41, "charge": -1.11, "hydrogen_bonds_accepted": 0}, {"atoms": "Si2–F1", "group": "F", "length_ang": 1.689, "bond_order": 0.5, "charge": -0.62, "hydrogen_bonds_accepted": 0, "angle_from_the_leaving_atom": 88}, {"atoms": "Si2–F3", "group": "F", "length_ang": 1.679, "bond_order": 0.54, "charge": -0.64, "hydrogen_bonds_accepted": 0, "angle_from_the_leaving_atom": 179}, {"atoms": "Si2–F4", "group": "F", "length_ang": 1.689, "bond_order": 0.51, "charge": -0.62, "hydrogen_bonds_accepted": 0, "angle_from_the_leaving_atom": 87}, {"atoms": "Si2–F8", "group": "F", "length_ang": 1.68, "bond_order": 0.52, "charge": -0.64, "hydrogen_bonds_accepted": 0, "angle_from_the_leaving_atom": 88}, {"atoms": "Si2–O10", "group": "OH₂", "length_ang": 1.807, "bond_order": 0.46, "charge": -0.73, "hydrogen_bonds_accepted": 0, "angle_from_the_leaving_atom": 89}]}, {"point": "saddle 5", "what": "Between the two ends of its descents, H24 moves from O10 to O14 and H32 moves from O14 to O9.", "unstable_mode_per_cm": "677i", "that_mode_mostly_changes": ["O9–H32", "O14–H32"], "free_energy_at_25_C_kJ_per_mol": {"ωB97M-V": 30.2, "PBE0-D3(BJ)": 28.0, "r²SCAN-D4": 12.2, "LC-ωPBE-D3(BJ)": 29.7, "ωB97M-V in C-PCM": 17.0}, "energy_without_thermal_terms_by_ωB97M-V_kJ_per_mol": -57.2, "note": "By ωB97M-V, with the thermal terms, it lies under a neighbouring minimum, and so is no barrier from that side.", "centre": "Si2", "centre's_charge": 1.97, "centre's_neighbours": [{"atoms": "Si2–N5", "group": "NH(Si)(Si), which leaves", "length_ang": 2.009, "bond_order": 0.41, "charge": -1.11, "hydrogen_bonds_accepted": 0}, {"atoms": "Si2–F1", "group": "F", "length_ang": 1.691, "bond_order": 0.5, "charge": -0.63, "hydrogen_bonds_accepted": 0, "angle_from_the_leaving_atom": 88}, {"atoms": "Si2–F3", "group": "F", "length_ang": 1.68, "bond_order": 0.54, "charge": -0.64, "hydrogen_bonds_accepted": 0, "angle_from_the_leaving_atom": 179}, {"atoms": "Si2–F4", "group": "F", "length_ang": 1.692, "bond_order": 0.51, "charge": -0.62, "hydrogen_bonds_accepted": 0, "angle_from_the_leaving_atom": 87}, {"atoms": "Si2–F8", "group": "F", "length_ang": 1.68, "bond_order": 0.52, "charge": -0.64, "hydrogen_bonds_accepted": 0, "angle_from_the_leaving_atom": 88}, {"atoms": "Si2–O10", "group": "OH₂", "length_ang": 1.799, "bond_order": 0.47, "charge": -0.74, "hydrogen_bonds_accepted": 0, "angle_from_the_leaving_atom": 90}], "other_changing_bonds": [{"atoms": "O9–H32", "length_ang": 1.285, "bond_order": 0.37}, {"atoms": "O10–H24", "length_ang": 1.047, "bond_order": 0.6}, {"atoms": "O14–H24", "length_ang": 1.462, "bond_order": 0.23}, {"atoms": "O14–H32", "length_ang": 1.153, "bond_order": 0.49}]}, "intermediate 3", "saddle 3", "the products' complex"], "barrier_at_25_C_kJ_per_mol": {"ωB97M-V": 53.2, "PBE0-D3(BJ)": 48.8, "r²SCAN-D4": 40.6, "LC-ωPBE-D3(BJ)": 43.4, "ωB97M-V in C-PCM": 51.2}}, "other_minima": [{"point": "intermediate 5", "what": "an adduct", "molecules": "Si₃H₇NOF₃⁻ + HF + 5 H₂O", "free_energy_at_25_C_kJ_per_mol": {"ωB97M-V": -0.4, "PBE0-D3(BJ)": -6.7, "r²SCAN-D4": -8.2, "LC-ωPBE-D3(BJ)": -0.7, "ωB97M-V in C-PCM": -11.9}, "energy_without_thermal_terms_by_ωB97M-V_kJ_per_mol": -89.1, "centre": "Si2", "centre's_charge": 1.95, "centre's_neighbours": [{"atoms": "Si2–N5", "group": "N(Si)(Si), which leaves", "length_ang": 1.753, "bond_order": 0.7, "charge": -1.33, "hydrogen_bonds_accepted": 0}, {"atoms": "Si2–F1", "group": "F", "length_ang": 1.647, "bond_order": 0.58, "charge": -0.61, "hydrogen_bonds_accepted": 0, "angle_from_the_leaving_atom": 119}, {"atoms": "Si2–F3", "group": "F", "length_ang": 1.713, "bond_order": 0.48, "charge": -0.64, "hydrogen_bonds_accepted": 0, "angle_from_the_leaving_atom": 91}, {"atoms": "Si2–F4", "group": "F", "length_ang": 1.723, "bond_order": 0.48, "charge": -0.64, "hydrogen_bonds_accepted": 0, "angle_from_the_leaving_atom": 91}, {"atoms": "Si2–O10", "group": "OH", "length_ang": 1.67, "bond_order": 0.7, "charge": -0.89, "hydrogen_bonds_accepted": 1, "angle_from_the_leaving_atom": 125}]}], "net_reaction": {"about": "That bond's reaction with the neutral reagent, between separate molecules in the continuum with no explicit water, each at 1 mol/L but for water, which is pure. Against eight measured equilibria, ωB97M-V's net reactions are 28 kJ/mol (109%) too favourable for the four in which HF replaces a borate's OH, and 6 (47%) off on average for the rest. Against the NBS tables (Wagman et al., J. Phys. Chem. Ref. Data 11, Suppl. 2, 1982), ωB97M-V in SMD hydrates a lone HF 14 kJ/mol (43%) too weakly, and a water 4 kJ/mol (16%) too strongly, which by itself makes the side with HF too high.", "smiles": "F + F[Si](F)(F)N([SiH3])[SiH3] >> F[Si](F)(F)F + [SiH3]N[SiH3]", "free_energy_at_25_C_kJ_per_mol": {"ωB97M-V": -50.0, "PBE0-D3(BJ)": -47.3, "r²SCAN-D4": -57.0, "LC-ωPBE-D3(BJ)": -43.2, "CCSD(T)": -53.4, "ωB97M-V in C-PCM": -51.4}, "energy_without_thermal_terms_by_ωB97M-V_kJ_per_mol": -40.1}, "other_saddles_or_held_points": {"about": "These are the structures' own B3LYP-D4 energies, with no thermal terms, above the reactants' complex. None is on the paths above.", "list": [{"between": ["intermediate 5", "an adduct"], "is_a_saddle": true, "energy_kJ_per_mol": -46.0, "changing_bonds_ang": ["F–H 1.44", "O–H 1.03", "O–H 1.26", "O–H 1.15"]}, {"between": ["intermediate 2", "an adduct"], "is_a_saddle": true, "energy_kJ_per_mol": -15.1, "changing_bonds_ang": ["Si–F 2.74"]}, {"between": ["intermediate 2", "an adduct"], "is_a_saddle": true, "energy_kJ_per_mol": -14.5, "changing_bonds_ang": ["O–H 2.05"]}, {"between": ["intermediate 3", "an adduct"], "is_a_saddle": true, "energy_kJ_per_mol": -7.9, "changing_bonds_ang": ["N–H 1.76", "O–H 1.22", "O–H 1.20"]}, {"between": ["the reactants' complex", "an adduct"], "is_a_saddle": false, "energy_kJ_per_mol": 2.0, "changing_bonds_ang": ["Si–O 3.37"]}]}, "starts_in_the_search": 8206, "series": ["Si–N(SiH₃)₂, with NH₂ or F on the centre, in which what changes is the number of F groups on the centre", "SiF₃ bound to N, in which what changes is the group that leaves", "SiF₃ bound to SiH₃ through a bridge, in which what changes is the bridge", "SiF₃–N(SiH₃)₂ with each etchant"], "structures_ang": {"the separate cluster": ["F -1.927 -1.935 0.408", "Si -1.650 -0.385 0.175", "F -2.467 0.034 -1.125", "F -2.358 0.335 1.406", "N -0.030 0.000 -0.006", "Si 1.137 -0.373 1.275", "Si 0.601 0.782 -1.466", "H 1.771 0.876 1.752", "H 2.174 -1.291 0.753", "H 0.373 -1.018 2.368", "H 2.046 0.982 -1.212", "H 0.401 -0.089 -2.646", "H -0.073 2.082 -1.682"], "the reactants' complex": ["F -0.396 2.149 -0.998", "Si -0.694 2.095 0.562", "F -2.099 1.379 0.794", "F -1.067 3.620 0.916", "N 0.591 1.653 1.551", "Si 0.656 2.217 3.225", "Si 1.964 0.658 1.051", "F -0.315 -0.457 -0.173", "O 0.639 -0.184 -2.659", "O 2.432 -2.332 -2.295", "O -1.929 -0.558 -3.768", "O 0.676 -2.947 -0.187", "O -2.726 -1.059 -1.119", "O -1.159 -1.322 2.283", "H -0.727 2.486 3.682", "H 1.472 3.447 3.347", "H 1.267 1.140 4.038", "H 2.200 0.773 -0.400", "H 3.126 1.250 1.767", "H 1.852 -0.746 1.492", "H 0.301 -0.222 -1.729", "H 1.018 0.703 -2.752", "H 1.921 -1.535 -2.552", "H 1.901 -2.680 -1.545", "H -0.992 -0.388 -3.529", "H -2.338 -0.736 -2.892", "H 0.290 -2.038 -0.172", "H -0.046 -3.519 -0.487", "H -1.847 -0.818 -0.735", "H -3.341 -0.406 -0.755", "H -1.768 -0.651 2.622", "H -0.862 -0.973 1.414"], "held point 1": ["F 2.594 1.483 -1.123", "Si 2.624 0.339 -0.020", "F 4.166 0.108 0.326", "F 2.208 -1.010 -0.755", "N 1.758 0.716 1.364", "Si 2.054 -0.180 2.864", "Si 0.538 1.995 1.505", "F -0.483 0.616 -1.024", "O -0.167 -1.103 -2.963", "O -3.089 1.112 -0.696", "O 0.026 2.692 -2.566", "O -0.848 -1.483 0.604", "O -3.479 -1.057 1.119", "O -0.318 -3.355 -1.419", "H 2.609 -1.505 2.507", "H 0.758 -0.318 3.566", "H 3.008 0.551 3.729", "H 0.853 2.699 2.776", "H 0.656 2.938 0.379", "H -0.821 1.435 1.632", "H -0.904 -0.971 -3.578", "H -0.299 -0.420 -2.249", "H -2.123 0.963 -0.835", "H -3.337 0.417 -0.051", "H 0.969 2.880 -2.454", "H -0.141 1.922 -1.965", "H -0.696 -2.231 -0.016", "H -0.666 -0.683 0.053", "H -2.518 -1.275 0.990", "H -3.551 -0.780 2.044", "H -0.297 -2.605 -2.067", "H -1.084 -3.890 -1.675"], "intermediate 1": ["F -2.457 -0.209 0.486", "Si -1.276 0.304 -0.614", "F -1.084 -1.258 -1.100", "F 0.018 0.731 -1.650", "N -2.359 1.395 -1.409", "Si -1.794 2.332 -2.778", "Si -4.005 1.537 -0.823", "F -0.341 0.772 0.667", "O 2.783 -2.469 0.217", "O 2.679 -0.070 -1.210", "O 0.116 -3.107 0.754", "O 2.920 -1.079 2.540", "O 0.158 -1.210 2.792", "O 2.499 1.322 1.214", "H -0.703 3.270 -2.418", "H -1.349 1.479 -3.906", "H -2.937 3.145 -3.262", "H -4.071 2.015 0.579", "H -4.765 0.269 -0.942", "H -4.691 2.546 -1.667", "H 2.729 -1.676 -0.368", "H 1.847 -2.757 0.335", "H 1.769 0.106 -1.516", "H 2.743 0.480 -0.395", "H -0.373 -2.653 0.047", "H 0.062 -2.483 1.518", "H 2.995 -1.665 1.738", "H 3.626 -1.344 3.148", "H -0.110 -0.436 2.270", "H 1.140 -1.145 2.836", "H 2.701 0.542 1.780", "H 1.530 1.317 1.137"], "saddle 1": ["F -0.645 -1.691 0.508", "Si 1.011 -1.595 0.300", "F 0.687 -1.268 -1.345", "F 1.376 -3.173 0.039", "N 2.500 -0.659 0.195", "Si 2.947 0.080 -1.316", "Si 3.489 -0.494 1.617", "F 1.148 -1.683 1.981", "O -2.103 0.840 2.437", "O -1.165 0.177 -2.859", "O -1.454 2.278 -1.072", "O -3.661 1.007 0.184", "O 0.094 0.942 0.799", "O -2.865 -1.223 -1.139", "H 1.968 1.088 -1.792", "H 4.230 0.801 -1.106", "H 3.181 -0.900 -2.408", "H 4.759 0.168 1.219", "H 3.857 -1.797 2.225", "H 2.875 0.360 2.667", "H -2.239 -0.023 2.856", "H -3.489 0.158 -0.304", "H -2.320 2.015 -0.695", "H -0.426 -0.302 -2.439", "H -0.810 1.898 -0.429", "H -0.622 0.881 1.479", "H -2.757 0.873 1.697", "H -4.622 1.132 0.183", "H 0.831 1.392 1.236", "H -1.254 0.994 -2.311", "H -2.376 -0.771 -1.867", "H -2.146 -1.505 -0.541"], "intermediate 2": ["F 2.604 -0.775 1.885", "Si 1.330 0.107 1.206", "F 0.523 -1.354 0.763", "F 2.008 1.589 1.687", "N 2.054 0.258 -0.451", "Si 2.924 1.694 -0.843", "Si 1.962 -1.078 -1.536", "F 0.492 0.050 2.712", "O -2.197 -0.595 -2.704", "O -0.213 1.073 0.625", "O -2.641 0.294 1.517", "O -0.753 1.572 -1.918", "O -1.736 -1.110 3.654", "O -2.010 -1.761 -0.254", "H 3.349 1.623 -2.269", "H 2.116 2.936 -0.715", "H 4.172 1.892 -0.054", "H 0.591 -1.381 -2.024", "H 2.513 -2.339 -0.971", "H 2.774 -0.775 -2.747", "H -1.691 -1.122 -3.340", "H -2.486 -0.189 2.369", "H -0.348 1.224 -0.359", "H -1.098 0.819 1.002", "H -2.124 -1.089 -1.845", "H -3.351 0.933 1.680", "H -1.293 0.815 -2.265", "H -1.341 2.342 -1.956", "H -0.844 -0.824 3.355", "H -1.770 -2.063 3.479", "H -1.073 -1.692 0.021", "H -2.443 -1.075 0.298"], "saddle 2": ["F 0.998 2.765 1.428", "Si 0.188 1.290 1.367", "F -1.185 1.951 2.098", "F 1.516 0.575 0.543", "N -0.572 1.737 -0.367", "Si -1.770 3.053 -0.295", "Si 0.616 1.796 -1.692", "F 0.830 0.813 2.850", "O 3.221 -1.307 1.524", "O -0.678 -0.341 1.328", "O -1.861 -0.365 -0.881", "O -0.599 -2.165 -2.350", "O 0.712 -2.500 1.769", "O 0.351 -3.945 -0.527", "H -2.019 3.503 -1.688", "H -1.295 4.220 0.476", "H -3.047 2.538 0.242", "H 1.790 2.631 -1.362", "H 1.024 0.430 -2.075", "H -0.059 2.407 -2.865", "H 3.624 -1.035 2.362", "H 2.721 -0.523 1.217", "H -0.117 -1.168 1.506", "H -1.247 -0.511 0.484", "H -1.261 0.768 -0.690", "H -2.823 -0.255 -0.886", "H -1.111 -1.475 -1.831", "H 0.142 -1.679 -2.742", "H 1.652 -2.207 1.745", "H 0.591 -3.054 0.957", "H -0.007 -3.314 -1.206", "H -0.325 -4.634 -0.441"], "intermediate 3": ["F -1.551 -2.696 0.626", "Si -0.446 -2.151 -0.555", "F 0.307 -3.660 -0.574", "F -1.545 -2.600 -1.779", "N -1.448 -0.372 -0.430", "Si -2.345 -0.158 1.114", "Si -2.412 0.004 -1.899", "F 0.574 -1.569 0.679", "O 0.364 2.395 2.302", "O 0.632 -1.445 -1.718", "O 0.346 1.957 -0.387", "O 2.406 0.452 -1.273", "O 1.538 -0.077 2.775", "O 3.815 0.268 1.152", "H -3.600 -0.932 1.061", "H -2.692 1.284 1.192", "H -1.505 -0.503 2.271", "H -1.595 -0.175 -3.112", "H -3.637 -0.817 -1.907", "H -2.802 1.432 -1.793", "H 0.377 2.329 1.316", "H 0.975 3.116 2.515", "H 1.782 -0.304 -1.487", "H 0.397 -1.635 -2.636", "H -0.709 0.360 -0.417", "H 0.086 2.646 -1.017", "H 2.870 0.662 -2.097", "H 1.164 1.539 -0.760", "H 1.100 -0.634 2.102", "H 1.112 0.807 2.674", "H 3.373 0.315 0.277", "H 3.069 0.158 1.784"], "saddle 3": ["F -1.112 -2.630 0.728", "Si 0.019 -2.240 -0.443", "F 0.874 -3.647 -0.389", "F -1.095 -2.696 -1.602", "N -1.532 -0.039 -0.715", "Si -2.726 -0.098 0.558", "Si -2.021 0.073 -2.388", "F 0.921 -1.536 -1.700", "O 1.342 2.098 2.435", "O 0.809 -1.272 0.691", "O 0.271 2.266 -0.061", "O 1.847 1.073 -1.966", "O 0.533 -0.406 3.190", "O 3.243 0.033 0.180", "H -3.622 -1.255 0.340", "H -3.582 1.124 0.555", "H -2.069 -0.169 1.879", "H -0.918 -0.268 -3.310", "H -3.176 -0.831 -2.598", "H -2.465 1.456 -2.722", "H 0.674 2.245 0.846", "H 2.309 2.058 2.386", "H 0.555 -0.801 2.275", "H 1.651 -0.853 0.412", "H -0.812 0.665 -0.488", "H -0.142 3.137 -0.150", "H 1.437 0.189 -2.020", "H 1.263 1.573 -1.348", "H -0.406 -0.368 3.424", "H 1.066 1.203 2.760", "H 2.919 0.476 -0.641", "H 3.948 -0.562 -0.117"], "the products' complex": ["F 0.025 -3.222 -1.387", "Si -1.103 -2.023 -0.981", "F -2.261 -0.882 -0.488", "F -0.568 -2.098 0.576", "N -1.472 0.512 2.035", "Si -2.372 1.987 2.217", "Si -0.944 -0.550 3.309", "F -2.316 -3.030 -1.419", "O -0.040 1.779 -1.654", "O -0.456 -0.931 -2.039", "O 2.200 1.603 -3.206", "O 1.077 1.420 0.847", "O 2.302 -1.012 0.252", "O 2.224 -1.031 -2.542", "H -3.805 1.771 2.553", "H -2.307 2.742 0.943", "H -1.757 2.779 3.309", "H -1.805 -1.753 3.434", "H 0.456 -0.993 3.104", "H -1.018 0.226 4.573", "H 1.395 1.768 -2.647", "H -0.318 0.846 -1.801", "H 0.450 -1.143 -2.366", "H 0.358 1.750 -0.750", "H -1.682 0.020 1.157", "H 2.905 2.126 -2.795", "H 0.257 1.137 1.306", "H 1.552 0.577 0.654", "H 1.591 -1.617 0.518", "H 2.334 -1.075 -0.730", "H 2.756 -1.586 -3.131", "H 2.342 -0.095 -2.852"], "saddle 4": ["F -1.149 -2.339 0.863", "Si -0.219 -1.905 -0.487", "F 0.664 -3.344 -0.366", "F -1.301 -2.634 -1.570", "N -1.250 -0.268 -0.637", "Si -2.492 -0.059 0.622", "Si -1.922 0.033 -2.260", "F 0.797 -1.378 -1.736", "O 0.706 2.145 2.303", "O 0.930 -1.101 0.682", "O 0.174 1.803 -0.234", "O 2.027 1.144 -1.982", "O 0.653 -0.393 3.159", "O 3.251 -0.051 0.116", "H -3.529 -1.112 0.574", "H -3.166 1.232 0.315", "H -1.884 0.052 1.960", "H -1.019 -0.403 -3.339", "H -3.246 -0.620 -2.395", "H -2.127 1.499 -2.380", "H 0.521 2.036 1.311", "H 1.590 2.538 2.360", "H 0.746 -0.917 1.658", "H 1.838 -0.742 0.429", "H -0.539 0.698 -0.444", "H -0.370 2.546 -0.533", "H 1.657 0.277 -2.230", "H 1.330 1.492 -1.341", "H -0.229 -0.561 3.526", "H 0.662 0.581 2.937", "H 2.978 0.443 -0.703", "H 3.917 -0.691 -0.177"], "intermediate 4": ["F -1.024 -2.586 -0.621", "Si 0.179 -1.806 -1.512", "F 1.107 -3.203 -1.585", "F -0.586 -2.169 -2.974", "N -0.947 -0.149 -1.456", "Si -2.323 -0.221 -0.293", "Si -1.441 0.434 -3.090", "F 1.366 -0.889 -2.268", "O 1.390 0.639 2.885", "O 0.926 -1.328 0.062", "O 0.566 2.100 -0.506", "O -0.440 2.296 2.053", "O 0.338 -1.666 2.528", "O 2.586 0.555 0.647", "H -1.836 -0.553 1.055", "H -3.339 -1.166 -0.792", "H -2.912 1.141 -0.275", "H -2.610 -0.347 -3.542", "H -1.854 1.847 -2.911", "H -0.319 0.375 -4.040", "H 1.866 0.825 3.706", "H 1.417 1.676 -0.270", "H 0.582 -1.556 0.996", "H 1.642 -0.616 0.160", "H -0.326 0.614 -1.090", "H 0.152 2.267 0.377", "H -0.320 3.160 2.473", "H 0.277 1.696 2.456", "H 0.740 -0.747 2.774", "H -0.608 -1.602 2.730", "H 3.533 0.361 0.706", "H 2.215 0.619 1.617"], "saddle 5": ["F -1.014 -2.598 -0.639", "Si 0.199 -1.810 -1.515", "F 1.121 -3.212 -1.606", "F -0.567 -2.156 -2.982", "N -0.927 -0.148 -1.446", "Si -2.294 -0.220 -0.274", "Si -1.430 0.439 -3.076", "F 1.386 -0.889 -2.268", "O 1.411 0.653 2.814", "O 0.947 -1.352 0.056", "O 0.589 2.114 -0.512", "O -0.473 2.348 2.054", "O 0.317 -1.713 2.563", "O 2.493 0.520 0.643", "H -1.801 -0.570 1.067", "H -3.321 -1.152 -0.774", "H -2.873 1.146 -0.238", "H -2.597 -0.343 -3.529", "H -1.849 1.850 -2.888", "H -0.310 0.393 -4.029", "H 1.992 0.868 3.557", "H 1.410 1.651 -0.228", "H 0.584 -1.607 0.960", "H 1.652 -0.591 0.200", "H -0.303 0.614 -1.085", "H 0.143 2.308 0.346", "H -0.336 3.210 2.474", "H 0.246 1.752 2.428", "H 0.717 -0.808 2.778", "H -0.629 -1.628 2.757", "H 3.440 0.325 0.680", "H 2.075 0.606 1.713"], "intermediate 5": ["F 2.930 -1.023 2.264", "Si 1.615 -0.781 1.301", "F 2.620 -0.962 -0.075", "F 0.654 -0.582 2.716", "N 0.659 -2.170 0.821", "Si -0.711 -2.632 1.793", "Si 1.135 -3.084 -0.585", "F -0.310 2.501 2.168", "O -0.875 -0.127 -2.446", "O 1.318 0.795 0.836", "O -2.500 0.227 -0.291", "O -0.579 3.716 -1.644", "O 1.116 1.586 -1.695", "O -1.932 2.730 0.461", "H -1.370 -3.786 1.129", "H -1.739 -1.561 1.883", "H -0.361 -3.067 3.167", "H 0.206 -4.239 -0.705", "H 1.022 -2.321 -1.855", "H 2.505 -3.645 -0.489", "H -1.900 0.029 -1.056", "H -0.494 -1.016 -2.515", "H 1.276 1.295 -0.754", "H 0.733 1.332 1.414", "H -2.212 -0.365 0.422", "H -2.170 1.801 0.174", "H -0.103 4.532 -1.426", "H 0.119 3.017 -1.712", "H 1.979 1.583 -2.134", "H -0.105 0.460 -2.241", "H -1.467 3.140 -0.322", "H -1.057 2.616 1.398"]}, "run_times": ["search by a learned potential (OrbMol-v2) plus a model of solvation (32 atoms): 721 s on 32 vCPUs (AMD EPYC).", "convergence of saddles, with the descents to their ends, by B3LYP-D4 in C-PCM water, in PySCF, 11 runs (32 atoms): 321 to 1,056 s each on 16 vCPUs (AMD EPYC, Intel Xeon).", "relaxation of the lowest candidates by B3LYP-D4 in C-PCM water, in PySCF, 7 runs (32 atoms): 292 to 808 s each on 16 vCPUs (AMD EPYC).", "vibrations by B3LYP-D4 in C-PCM water, in PySCF, 13 runs (32 atoms): 897 to 2,559 s each on 32 vCPUs (AMD EPYC, Intel Xeon).", "def2-TZVPD single points in PySCF, in four functionals in SMD water, and in ωB97M-V also in C-PCM and a vacuum, 17 runs (32 atoms): 608 to 1,266 s each on 8 vCPUs (AMD EPYC, Intel Xeon).", "search by a learned potential (OrbMol-v2) plus a model of solvation, 2 runs (13 to 19 atoms): 105 to 645 s each on 16 vCPUs (AMD EPYC).", "relaxation of the lowest candidates by B3LYP-D4 in C-PCM water, in PySCF, 5 runs (2 to 19 atoms): 12 to 289 s each on 4 vCPUs (AMD EPYC, Intel Xeon).", "vibrations by B3LYP-D4 in C-PCM water, in PySCF, 2 runs (13 to 19 atoms): 154 to 385 s each on 16 vCPUs (AMD EPYC, Intel Xeon).", "search by a learned potential (OrbMol-v2) plus a model of solvation, 3 runs (2 to 10 atoms): 11 to 133 s each on 4 vCPUs (AMD EPYC, Intel Xeon).", "vibrations by B3LYP-D4 in C-PCM water, in PySCF, 3 runs (2 to 10 atoms): 7 to 86 s each on 4 vCPUs (AMD EPYC).", "def2-TZVPD single points in PySCF, in four functionals in SMD water, and in ωB97M-V also in C-PCM and a vacuum, 5 runs (2 to 19 atoms): 11 to 246 s each on 4 vCPUs (AMD EPYC, Intel Xeon)."]}